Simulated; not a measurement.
{"formula": "Au5Zn4Sn", "space_group": "P4/mmm", "property": "Mössbauer parameters", "of": {"nucleus": "197Au"}, "method": {"name": "r²SCAN", "program": "dft", "known_error": "Those of linear gold(I) were 11 to 38% too small, and those of square-planar gold(III) up to 1.9 mm/s off, most of all where the measured one is near zero."}, "notes": ["Spin–orbit coupling is left out, which can move the gradients at and beside Au and Sn. In our tests it moved some heavy elements' by next to nothing, and Bi's in Bi₂Se₃ by over half."], "caution": "Some of these results are doubtful; see the notes after them.", "structure": {"cell": {"a": 3.226, "c": 16.19}, "sites": [["Au", "1a", 0, 0, 0], ["Au", "2g", 0, 0, 0.1867], ["Au", "2g", 0, 0, 0.3717], ["Zn", "2h", 0.5, 0.5, 0.0928], ["Zn", "2h", 0.5, 0.5, 0.2794], ["Sn", "1d", 0.5, 0.5, 0.5]], "relaxed_in": "r²SCAN", "starting_structure": "a calculated one from the Alexandria database"}, "values": {"sites": {"Au1": {"isomer_shift_mm_per_s": null, "quadrupole_splitting_mm_per_s": -0.43, "Vzz_1e21_V_per_m2": -4.07, "asymmetry": 0, "Vzz_axis": "along c (towards a neighbouring Au)"}, "Au2": {"isomer_shift_mm_per_s": null, "quadrupole_splitting_mm_per_s": -0.5, "Vzz_1e21_V_per_m2": -4.68, "asymmetry": 0, "Vzz_axis": "along c (towards a neighbouring Au)"}, "Au3": {"isomer_shift_mm_per_s": null, "quadrupole_splitting_mm_per_s": -0.37, "Vzz_1e21_V_per_m2": -3.44, "asymmetry": 0, "Vzz_axis": "along c (towards a neighbouring Au)"}}}, "ground_state": {"method": "r²SCAN", "program": "dft", "energy_above_hull_meV_per_atom": 67, "magnetic_order": "none"}, "notes_on_the_results": {"notes": ["The parameters are for atoms at rest. Velocities are for the γ ray of 77.3 keV. The splitting has the sign of eQVzz, for the ground level's tabulated quadrupole moment Q of +547 mb (Stone, IAEA, INDC(NDS)-0833, 2021). A site's number counts its element's sites in the structure's order.", "At Au1 the isomer shift comes out as +1.91 mm/s.", "At Au1, a coarser mesh of k-points changes the quadrupole splitting by 0.03 mm/s.", "At Au2 the isomer shift comes out as +2.00 mm/s.", "At Au3 the isomer shift comes out as +2.33 mm/s.", "By Löwdin's projections in the DFT code, Au1's d orbitals hold 9.79 electrons, and dxy + dx²−y² − (dxz + dyz)/2 − dz² is 0.00, with z along the axis of Vzz; Au2's d orbitals hold 9.79 electrons, and dxy + dx²−y² − (dxz + dyz)/2 − dz² is 0.00, with z along the axis of Vzz; Au3's d orbitals hold 9.75 electrons, and dxy + dx²−y² − (dxz + dyz)/2 − dz² is +0.02, with z along the axis of Vzz. These counts move charge from anions to cations, so they compare only between sites with like neighbours, and to about 0.03 electron. A positive imbalance makes Vzz more positive, but uneven p orbitals, which aren't counted, often outweigh it.", "The isomer shift is against a source in Pt, from the density at the nucleus by a straight line that is fitted to the measured shifts of 12 sites. It misses those by nearly a fifth of their range, so the shift isn't given as a value."]}, "run_times": {"this_property": ["r²SCAN single point with electric field gradients (10 atoms, 2,352 k-points): 54 s on 4 vCPUs (Intel Xeon).", "r²SCAN single point with electric field gradients on a coarser k-mesh as a check (10 atoms, 1,176 k-points): 66 s on 4 vCPUs (Intel Xeon).", "r²SCAN single point (10 atoms, 512 k-points): 47 s on 4 vCPUs (Intel Xeon).", "Together these used 11 vCPU-minutes."]}}